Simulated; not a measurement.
{"formula": "Pa2O4Se", "space_group": "R-3m", "property": "effective masses", "method": {"name": "r²SCAN without spin–orbit coupling or phonons, as the bare bands' conductivity masses, averaged over each edge's carriers at 300 K", "program": "The DFT code and BoltzTraP2 26.3.1"}, "notes": ["A carrier's mass is the harmonic mean over directions.", "The distance to the next band is the least at one k-point, among the states within 0.1 eV of the edge.", "In reality an actinide's 5f bands are much changed by spin–orbit coupling and by correlation, which are left out, so the figures for any edge that is made of them are only a rough guide.", "Coordinates of k are in the reciprocal axes of the conventional cell.", "The remaining notes are on the crystal's structure and ground state.", "Few compounds of Pa have been made, so a missing competing phase is likelier than usual.", "Where empty 5f levels set the gap, that in r²SCAN can be far narrower than a hybrid functional's, and we haven't tested it against measurement.", "With spin–orbit coupling a gap in r²SCAN is usually too narrow, so it needn't be nearer the real one than the gap without."], "caution": "Some of these results are doubtful; see the notes after them.", "structure": {"cell": {"a": 3.871, "c": 23.098}, "sites": [["Pa", "6c", 0, 0, 0.2344], ["O", "6c", 0, 0, 0.1392], ["O", "6c", 0, 0, 0.4256], ["Se", "3a", 0, 0, 0]], "relaxed_in": "r²SCAN", "starting_structure": "a calculated one from the Alexandria database"}, "values": {"electron_mass_mₑ": 5.0, "electron_masses_by_direction_mₑ": {"in the ab plane": 9.0, "along c": 2.7}, "electron_density_of_states_mass_mₑ": 16, "effective_density_of_conduction_states_at_300_K_per_cm3": 1.6e+21, "conduction_bottom_at": "near k = (0.2, 0.2, 0)", "distance_to_the_next_conduction_band_eV": 0.0, "hole_mass_mₑ": 0.77, "hole_masses_by_direction_mₑ": {"in the ab plane": 0.53, "along c": 9.1}, "hole_density_of_states_mass_mₑ": 2.2, "effective_density_of_valence_states_at_300_K_per_cm3": 8.5e+19, "valence_top_at": "zone-boundary point k = (0, 0, 1.5)", "distance_to_the_next_valence_band_eV": 0.0}, "ground_state": {"method": "r²SCAN", "program": "dft", "energy_above_hull_meV_per_atom": 0, "magnetic_order": "none"}, "notes_on_the_results": {"notes": ["Two bands meet at the valence top, to within 5 meV."], "on_the_method": {"known_error": "We have no test on bands as narrow as its electrons', whose masses depend strongly on the functional, and whose real carriers often hop as small polarons."}}, "run_times": {"this_property": ["r²SCAN single point with band energies, 5 runs (7 atoms, 256 k-points): from 4 s (bands at 2 k-points) to 12 s (bands at 256 k-points) on 4 vCPUs, summing to 45 s.", "r²SCAN single point with band energies, 2 runs (7 atoms, 256 k-points, bands at 320 k-points): 5 to 7 s each on 16 vCPUs.", "BoltzTraP2, band interpolation and Boltzmann transport (7 atoms, 8 bands, 730 irreducible k-points): 41 s on 4 vCPUs (AMD EPYC).", "Together these used 8.9 vCPU-minutes."]}}